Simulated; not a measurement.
{"formula": "C20H16N2", "space_group": "P2_1", "property": "orbital make-up of the electronic states", "method": {"name": "r²SCAN+rVV10, with Löwdin's projections of the states", "program": "our DFT code", "known_error": "In our tests on 61 crystals, our DFT code and VASP agreed within 0.05 eV on a centre and 1 point on a share nine times in ten, but another choice of orbitals often changes a share by 10 to 60% of itself, and typically moves a centre by 0.1 eV, or by 0.3 for an early metal's d and 0.7 for a metal's p."}, "notes": ["Our DFT code projects the states on free atoms' orbitals, made orthogonal by Löwdin's method, and our own script averages over energy, so counts and shares are approximate.", "A shell's centre is the mean energy of the middle 80% of its filled states, over all its element's atoms, and its marks are the means around their 10% and 90% points. Its count includes its share of the bonds, so a formally empty shell has one too.", "Energies are from the valence-band top, and states are counted down to −12 eV. A shell may have gaps between its marks, so its centre is a mean and needn't be a level. Weight in a distant band can pull a mark far out, and the centre too.", "The shares of the highest filled and the lowest empty state are means over any states that are degenerate with them. Those within 0.3 eV can differ, since a flatter band nearby can outweigh that state.", "The rest of the states lies in shells that aren't named, such as most elements' outer s, or in no orbital, as between the atoms.", "The remaining notes are on the crystal's structure and ground state.", "In a crystal of molecules, the gap in r²SCAN+rVV10 was typically 35 to 45% narrower than by G₀W₀ in our tests."], "caution": "Some of these results are doubtful; see the notes after them.", "values": {"filled_shells": {"C 2p": {"electrons_per_atom": 2.8, "centre_eV": -5.65, "lower_mark_eV": -10.2, "upper_mark_eV": -1.8}, "H 1s": {"electrons_per_atom": 0.7, "centre_eV": -6.83, "lower_mark_eV": -10.7, "upper_mark_eV": -4.3}, "N 2p": {"electrons_per_atom": 3.1, "centre_eV": -6.74, "lower_mark_eV": -11.3, "upper_mark_eV": -1.7}}, "shares_within_0.3_eV_of_the_valence_band_top_percent": {"C 2p": 82, "N 2p": 16, "the rest": 2}, "shares_within_0.3_eV_of_the_conduction_band_bottom_percent": {"C 2p": 87, "N 2p": 6, "H 1s": 1, "the rest": 6}, "shares_of_the_highest_filled_state_percent": {"C 2p": 84, "N 2p": 14, "the rest": 2}, "shares_of_the_lowest_empty_state_percent": {"C 2p": 87, "N 2p": 5, "H 1s": 1, "the rest": 7}}, "structure": {"cell": {"a": 8.505, "b": 6.035, "c": 14.334, "beta": 101.43}, "sites": [["C", "2a", 0.081, 0, 0.2299], ["C", "2a", 0.1037, 0.579, 0.9685], ["C", "2a", 0.1237, 0.5449, 0.6032], ["C", "2a", 0.164, 0.3227, 0.7517], ["C", "2a", 0.1515, 0.5544, 0.5129], ["C", "2a", 0.1588, 0.1912, 0.2074], ["C", "2a", 0.1725, 0.5568, 0.8883], ["C", "2a", 0.17, 0.8391, 0.2882], ["C", "2a", 0.1959, 0.6572, 0.053], ["C", "2a", 0.2366, 0.1205, 0.778], ["C", "2a", 0.2333, 0.3795, 0.4765], ["C", "2a", 0.2579, 0.1871, 0.6258], ["C", "2a", 0.2848, 0.1988, 0.5324], ["C", "2a", 0.2956, 0.0362, 0.7005], ["C", "2a", 0.322, 0.2188, 0.2417], ["C", "2a", 0.3336, 0.6135, 0.8945], ["C", "2a", 0.3327, 0.8693, 0.3228], ["C", "2a", 0.3561, 0.714, 0.0594], ["C", "2a", 0.4101, 0.0591, 0.3002], ["C", "2a", 0.4244, 0.6911, 0.9793], ["H", "2a", -0.0205, 0.5339, 0.965], ["H", "2a", 0.0632, 0.673, 0.6352], ["H", "2a", 0.0913, 0.3175, 0.1629], ["H", "2a", 0.1101, 0.6989, 0.4703], ["H", "2a", 0.1107, 0.6893, 0.3047], ["H", "2a", 0.1418, 0.6735, 0.115], ["H", "2a", 0.2457, 0.0445, 0.8471], ["H", "2a", 0.2537, 0.3866, 0.4043], ["H", "2a", 0.3468, 0.0629, 0.5058], ["H", "2a", 0.3578, 0.8821, 0.6971], ["H", "2a", 0.3795, 0.3685, 0.2231], ["H", "2a", 0.3877, 0.594, 0.8325], ["H", "2a", 0.4001, 0.743, 0.3677], ["H", "2a", 0.4267, 0.774, 0.126], ["H", "2a", 0.4508, 0.2336, 0.0174], ["H", "2a", 0.463, 0.5806, 0.6712], ["N", "2a", 0.0849, 0.4697, 0.8017], ["N", "2a", 0.1771, 0.3656, 0.6592]], "relaxed_in": "r²SCAN+rVV10", "starting_structure": "a measured one from the Crystallography Open Database"}, "ground_state": {"method": "r²SCAN+rVV10", "program": "our DFT code", "energy_above_hull_meV_per_atom": 193, "magnetic_order": "none"}, "notes_on_the_results": {"notes": ["What a shell has below the lowest energy that is counted, as in the 2s bands of N, O and F, is left out, so its count can be short. That limit may run through a band here, so the marks and centres of C 2p, H 1s and N 2p may depend on it.", "The remaining notes are on the crystal's structure and ground state.", "Its volume ends 7% smaller than in the measured structure from which it began. The calculation leaves out thermal and zero-point expansion."]}, "run_times": {"this_property": ["Our DFT code, r²SCAN+rVV10 single point with density of states (76 atoms, 36 k-points, 252-point k-mesh for the density of states): 9.0 min on 16 vCPUs (Intel Xeon)."]}}